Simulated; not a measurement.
{"material": "Fd-3m PrMg₂(110) on Pnma NiGe(101)", "family": "joints between two conductors", "design": {"substrate": "NiGe", "film": "PrMg2", "fit": 1}, "method": "One abrupt interface between two stoichiometric slabs in vacuum, at 0 K, with the film strained to the substrate. Indices are on the axes of each space group's standard setting. Each crystal was relaxed beforehand in r²SCAN+rVV10 in VASP. The learned potential PET-MAD ranked its faces and endings, and with D3 chose the arrangement, and but for magnetic metals and some other magnets set the film's thinning and inner displacements and each slab's far face, which DFT holds as they are. r²SCAN+rVV10 in our DFT code (PAW, 480 eV, dipole correction) relaxed up to 6 Å on each side of the interface, and the same atoms of each slab alone, for up to three pairs of endings. The values are those of the pair with the highest work of separation less the cost of its two cuts, which is the potential's less what the bare slabs gain in DFT.", "check_against_measurements": {"summary": "The works were compared with published values for 30 pairs. The 6 pairs of solid elements, whose values rest on estimated surface energies, were 0.27 J/m² off (root mean square), but the 24 of a metal on a carbide, nitride or boride, mostly measured as liquid drops and then raised by 28% (the median by which the solid metals' calculated surface energies exceed their liquids' measured surface tensions), were 1.3 J/m² too high on average, and their differences hardly beat predicting none (1.15 against 1.26 J/m²). The work functions of 41 faces, nearly all of elements, were 0.31 eV off, and 0.11 eV too low on average. Works between other compounds, and the distance, are unchecked. About a fifth of the library was added after this comparison: most of its magnets, ordered alloys and semimetals, every crystal of over 24 atoms, and those with Pr, Nd or a noble gas.", "properties": {"work of separation": {"bar": "missed, with an error in a change of 1.18 J/m², against a bar of 0.45 and 1.44 for predicting no change", "least_change_taken_as_resolved": "1.45 J/m²"}, "contact potential": {"bar": "missed, with an error in a change of 0.41 eV, against a bar of 0.30 and 0.82 for predicting no change", "least_change_taken_as_resolved": "0.45 eV"}}}, "warnings": ["The 4f electrons of Pr are held in the core, as for a trivalent atom, by pslibrary's PAW files with an added f projector that was set by agreement with VASP.", "Nothing tests how far the two crystals would react in time, or whether this interface could be grown. Other faces, endings or oxygen contents can give very different values."], "caution": "Some of these results are doubtful; see the notes after them.", "substrate": {"formula": "NiGe", "space_group": "Pnma", "lattice_lengths_A": [5.315, 3.426, 5.777], "face": "(101)", "cells_in_the_ending": 1, "outer_planes_before_relaxing": "Ge, Ni₂Ge at 0.8 Å, Ni₂Ge at 2.3 Å", "on_the_relaxed_bare_face": "each element's outermost atom lies at a depth of 0.0 Å for Ge and 0.7 Å for Ni", "bare_work_function_eV": 4.98}, "film": {"formula": "PrMg2", "space_group": "Fd-3m", "lattice_lengths_A": [8.689, 8.689, 8.689], "face": "(110)", "cells_in_the_ending": 1, "outer_planes_before_relaxing": "Mg, Pr₂Mg₂ at 1.5 Å (the cut goes through a plane of Mg₂, and leaves it partly filled, with Mg)", "on_the_relaxed_bare_face": "each element's outermost atom lies at a depth of 0.0 Å for Mg and 1.4 Å for Pr", "note": "The lattice lengths are the unstrained crystal's, and the bare levels the strained film's.", "bare_work_function_eV": 3.56}, "fit": "3 cells of PrMg₂(110) on 6 of NiGe(101), with [001] along [1-1-1], in 161.4 Å² and 216 atoms; the film is strained by +2.4% and −1.7% in the plane and −0.3% along its normal", "values": {"work_of_separation_J_per_m2": 2.54, "shortest_distance_across_A": 2.53, "contact_potential_eV": -1.41}, "standard_errors": {"work_of_separation_J_per_m2": 0.01, "contact_potential_eV": 0.18, "shortest_distance_across_A": 0.02}, "definitions": {"work_of_separation_J_per_m2": "The energy to part the interface into two relaxed slabs, with the film still strained.", "shortest_distance_across_A": "The shortest distance between an atom of the substrate and one of the film.", "contact_potential_eV": "The film's work function less the substrate's, on the bare faces that join.", "standard_errors": "Rough allowances for tied endings, a field in a slab, charge in r²SCAN's bands or a semimetal's gap on the k-mesh. They aren't statistical, and leave out the method's own error."}, "search": ["the learned potential PET-MAD, with D3's dispersion, relaxed 64 placings of 6 pairs of endings, and has a work of separation of 2.60 J/m² for this one", "NiGe ends, before relaxing and in one cell of its face, in Ge, Ni₂Ge at 0.8 Å, Ni₂Ge at 2.3 Å", "PrMg₂ ends, before relaxing and in one cell of its face, in Mg, Pr₂Mg₂ at 1.5 Å (the cut goes through a plane of Mg₂, and leaves it partly filled, with Mg)", "the potential has no spin, and was given La in place of Pr"], "other_endings": ["in the same DFT with PrMg₂ ending in Mg₂, Pr₂Mg₂ at 1.5 Å, which ranks 0.00 J/m² behind: contact potential −1.33 eV and work of separation 2.54 J/m², with a bare work function of 3.65 eV for PrMg₂ and Mg–Ni nearest across (its joined cell's furthest atom, of Ge, moved 1.75 Å; less sure, for a rearranged joined cell)", "in the same DFT with PrMg₂ ending in Pr₂Mg₂, Mg₂ at 1.5 Å, which ranks 0.01 J/m² behind: contact potential −1.76 eV and work of separation 2.52 J/m², with a bare work function of 3.21 eV for PrMg₂ and Mg–Ni nearest across (its joined cell's furthest atom, of Pr, moved 1.39 Å; less sure, for a rearranged joined cell)", "another pair of endings ties with the first, in this ranking or in the potential's alone, so its values could have come first"], "bonding": "shortest distance across 2.53 Å (Mg–Ni, the film's atom first); contacts within 1.17 times their covalent radii and 0.7 Å of both atoms' shortest: Mg–Ni 8.1 per nm² at 2.53–3.09 Å, Mg–Ge 11.8 per nm² at 2.55–3.05 Å, Pr–Ge 8.1 per nm² at 2.86–3.18 Å, Pr–Ni 5.6 per nm² at 2.99–3.65 Å", "structure": {"cell_A": [[3.426, 7.85, 0.0], [-17.129, 7.85, 0.0], [0.0, 0.0, 38.4]], "symbols": "Ge Ge Ni Ni Ni Ni Ge Ge Ge Ge Ni Ni Ni Ni Ge Ge Ge Ge Ni Ni Ni Ni Ge Ge Ge Ge Ni Ni Ni Ni Ge Ge Ge Ge Ni Ni Ni Ni Ge Ge Ge Ge Ni Ni Ni Ni Ge Ge Ge Ge Ni Ni Ni Ni Ge Ge Ge Ge Ni Ni Ni Ni Ge Ge Ge Ge Ni Ni Ni Ni Ge Ge Ge Ge Ni Ni Ni Ni Ge Ge Ge Ge Ni Ni Ni Ni Ge Ge Ge Ge Ni Ni Ni Ni Ge Ge Ge Ge Ni Ni Ni Ni Ge Ge Ge Ge Ni Ni Ni Ni Ge Ge Ge Ge Ni Ni Ni Ni Ge Ge Ge Ge Ni Ni Ni Ni Ge Ge Ge Ge Ni Ni Ni Ni Ge Ge Ge Ge Ni Ni Ni Ni Ge Ge Mg Pr Pr Mg Mg Mg Mg Pr Pr Mg Mg Mg Mg Pr Pr Mg Mg Mg Mg Pr Pr Mg Mg Mg Mg Pr Pr Mg Mg Mg Mg Pr Pr Mg Mg Mg Mg Pr Pr Mg Mg Mg Mg Pr Pr Mg Mg Mg Mg Pr Pr Mg Mg Mg Mg Pr Pr Mg Mg Mg Mg Pr Pr Mg Mg Mg Mg Pr Pr Mg Mg Mg", "substrate_atoms": 144, "positions_from_the_learned_potential_A": [[-12.85, 11.97, 7.51], [-12.84, 8.66, 8.1], [-11.13, 10.34, 8.26], [-12.85, 14.19, 8.43], [-11.13, 8.0, 9.71], [-12.85, 11.85, 9.85], [-11.13, 13.51, 9.85], [-11.13, 10.31, 10.55], [-12.85, 8.22, 11.37], [-12.84, 12.88, 12.06], [-14.56, 6.68, 12.14], [-12.85, 10.56, 12.2], [-11.16, 12.26, 13.64], [-12.87, 8.31, 13.71], [-11.14, 9.94, 13.79], [-14.6, 6.76, 14.42], [-12.87, 12.56, 15.27], [-12.89, 9.32, 16.01], [-11.19, 10.98, 15.99], [-12.87, 14.91, 16.04], [-11.18, 8.74, 17.55], [-12.98, 12.55, 17.58], [-11.4, 14.28, 17.75], [-11.14, 11.03, 18.31], [-9.42, 11.97, 7.51], [-9.42, 8.66, 8.1], [-7.71, 10.34, 8.26], [-12.85, 6.34, 8.43], [-7.71, 8.0, 9.71], [-9.42, 11.85, 9.85], [-11.13, 5.66, 9.85], [-7.71, 10.31, 10.55], [-9.42, 8.22, 11.37], [-9.42, 12.88, 12.06], [-11.13, 6.68, 12.14], [-9.42, 10.56, 12.2], [-7.7, 12.28, 13.67], [-9.42, 8.3, 13.72], [-7.72, 9.95, 13.8], [-11.17, 6.77, 14.48], [-9.45, 12.5, 15.25], [-9.46, 9.32, 16.0], [-7.74, 10.97, 16.04], [-12.99, 7.0, 16.09], [-7.63, 8.79, 17.5], [-9.6, 12.67, 17.53], [-11.21, 6.3, 17.5], [-8.26, 10.84, 18.41], [-6.0, 11.97, 7.51], [-5.99, 8.66, 8.1], [-4.28, 10.34, 8.26], [-9.42, 6.34, 8.43], [-4.28, 8.0, 9.71], [-6.0, 11.85, 9.85], [-7.71, 5.66, 9.85], [-4.28, 10.31, 10.55], [-5.99, 8.22, 11.37], [-9.42, 5.03, 12.06], [-7.7, 6.68, 12.14], [-6.0, 10.56, 12.2], [-7.67, 4.45, 13.72], [-5.97, 8.3, 13.7], [-4.28, 9.99, 13.8], [-7.66, 6.78, 14.51], [-9.4, 4.65, 15.32], [-5.94, 9.31, 15.89], [-4.29, 10.98, 16.25], [-9.42, 7.0, 16.12], [-3.87, 8.72, 17.7], [-9.57, 4.65, 17.62], [-7.65, 6.41, 17.54], [-5.6, 10.21, 18.32], [-6.0, 4.12, 7.51], [-2.57, 8.66, 8.1], [-4.28, 2.49, 8.26], [-6.0, 6.34, 8.43], [-0.86, 8.0, 9.71], [-6.0, 4.0, 9.85], [-4.28, 5.66, 9.85], [-4.28, 2.46, 10.55], [-2.57, 8.22, 11.37], [-5.99, 5.03, 12.06], [-4.28, 6.68, 12.14], [-2.57, 10.56, 12.2], [-4.26, 4.44, 13.68], [-2.55, 8.31, 13.67], [-4.27, 2.14, 13.82], [-4.23, 6.75, 14.47], [-5.96, 4.69, 15.35], [-2.61, 9.32, 15.82], [-4.27, 3.13, 16.13], [-5.81, 7.04, 16.19], [-0.97, 8.69, 17.37], [-5.64, 4.93, 17.61], [-3.85, 6.41, 18.21], [-5.63, 2.63, 18.25], [0.85, 4.12, 7.51], [-16.27, 8.66, 8.1], [-14.56, 10.34, 8.26], [0.86, 6.34, 8.43], [-14.56, 8.0, 9.71], [0.86, 4.0, 9.85], [-14.56, 13.51, 9.85], [-14.56, 10.31, 10.55], [-16.27, 8.22, 11.37], [0.86, 5.03, 12.06], [2.57, 6.68, 12.14], [0.86, 2.71, 12.2], [-14.59, 12.3, 13.66], [-16.28, 8.33, 13.68], [-14.55, 9.99, 13.8], [2.54, 6.79, 14.45], [0.87, 4.71, 15.35], [-16.22, 9.4, 15.86], [-14.52, 11.03, 16.07], [0.86, 7.03, 16.13], [-14.65, 8.81, 17.53], [1.14, 4.95, 17.65], [2.76, 6.61, 17.88], [-14.58, 11.06, 18.53], [-2.57, 4.12, 7.51], [0.86, 8.66, 8.1], [-0.85, 2.49, 8.26], [-2.57, 6.34, 8.43], [2.57, 8.0, 9.71], [-2.57, 4.0, 9.85], [-0.86, 5.66, 9.85], [-0.86, 2.46, 10.55], [0.86, 8.22, 11.37], [-2.57, 5.03, 12.06], [-0.85, 6.68, 12.14], [-2.57, 2.71, 12.2], [-0.86, 4.45, 13.69], [0.83, 8.32, 13.7], [-0.87, 2.12, 13.77], [-0.86, 6.77, 14.49], [-2.58, 4.69, 15.38], [-2.58, 1.48, 15.95], [-0.87, 3.14, 15.96], [-2.57, 6.98, 16.16], [-0.72, 0.99, 17.4], [-2.31, 4.73, 17.69], [-0.69, 6.5, 17.95], [-0.36, 3.22, 18.23], [-14.68, 12.58, 30.89], [-13.49, 15.39, 29.29], [-0.06, 6.81, 29.46], [-2.77, 4.59, 29.46], [0.07, 3.28, 29.46], [-2.24, 1.89, 28.02], [-14.77, 12.41, 27.92], [-0.96, 4.85, 26.42], [-16.11, 9.32, 26.55], [1.75, 7.12, 26.4], [-1.08, 8.41, 26.4], [-14.81, 12.33, 24.89], [-2.24, 1.86, 24.89], [-13.63, 15.16, 23.23], [-0.09, 6.71, 23.24], [-2.83, 4.47, 23.49], [0.01, 3.08, 23.36], [-2.29, 1.8, 21.77], [-14.96, 12.2, 21.69], [-1.1, 4.9, 20.54], [-16.24, 8.91, 19.99], [1.47, 7.0, 20.16], [-1.26, 8.38, 20.11], [-2.69, 2.21, 18.67], [-3.26, 7.35, 30.89], [-2.07, 10.16, 29.29], [-5.77, 9.43, 29.46], [-8.48, 7.21, 29.46], [-5.64, 5.89, 29.46], [-7.95, 4.51, 28.02], [-3.35, 7.18, 27.92], [-6.67, 7.47, 26.42], [-4.69, 4.09, 26.55], [-3.96, 9.74, 26.4], [-6.79, 11.03, 26.4], [-3.39, 7.1, 24.89], [-7.95, 4.48, 24.89], [-2.09, 10.04, 23.39], [-5.78, 9.44, 23.42], [-8.45, 7.19, 23.3], [-5.63, 5.85, 23.44], [-7.81, 4.59, 21.98], [-3.36, 7.16, 21.9], [-6.17, 7.56, 19.87], [-4.53, 4.24, 20.5], [-3.86, 9.77, 20.51], [-6.66, 11.41, 20.54], [-7.54, 4.47, 19.17], [-8.97, 9.96, 30.89], [-7.78, 12.77, 29.29], [-11.48, 12.04, 29.46], [-14.19, 9.83, 29.46], [-11.35, 8.51, 29.46], [-13.66, 7.12, 28.02], [-9.06, 9.79, 27.92], [-12.38, 10.08, 26.42], [-10.4, 6.71, 26.55], [-9.67, 12.35, 26.4], [-12.5, 13.65, 26.4], [-9.1, 9.71, 24.89], [-13.66, 7.1, 24.89], [-7.78, 12.79, 23.42], [-11.58, 11.97, 23.26], [-14.35, 9.64, 23.43], [-11.32, 8.39, 23.35], [-13.74, 7.05, 21.88], [-8.96, 9.91, 21.88], [-12.48, 10.14, 20.7], [-9.65, 7.26, 19.77], [-9.6, 12.42, 20.3], [-12.63, 13.38, 20.15], [-12.94, 7.48, 19.08]], "relaxed_positions_A": [[-12.85, 11.97, 7.51], [-12.84, 8.66, 8.1], [-11.13, 10.34, 8.26], [-12.85, 14.19, 8.43], [-11.13, 8.0, 9.71], [-12.85, 11.85, 9.85], [-11.13, 13.51, 9.85], [-11.13, 10.31, 10.55], [-12.85, 8.22, 11.37], [-12.84, 12.88, 12.06], [-14.56, 6.68, 12.14], [-12.85, 10.56, 12.2], [-11.17, 12.23, 13.63], [-12.86, 8.27, 13.69], [-11.14, 9.91, 13.81], [-14.6, 6.73, 14.44], [-12.87, 12.53, 15.26], [-12.89, 9.28, 16.0], [-11.19, 10.94, 16.0], [-12.9, 14.89, 16.03], [-11.23, 8.65, 17.54], [-12.96, 12.46, 17.58], [-11.42, 14.25, 17.72], [-11.12, 10.93, 18.35], [-9.42, 11.97, 7.51], [-9.42, 8.66, 8.1], [-7.71, 10.34, 8.26], [-12.85, 6.34, 8.43], [-7.71, 8.0, 9.71], [-9.42, 11.85, 9.85], [-11.13, 5.66, 9.85], [-7.71, 10.31, 10.55], [-9.42, 8.22, 11.37], [-9.42, 12.88, 12.06], [-11.13, 6.68, 12.14], [-9.42, 10.56, 12.2], [-7.7, 12.24, 13.66], [-9.43, 8.27, 13.7], [-7.73, 9.92, 13.79], [-11.16, 6.73, 14.48], [-9.46, 12.49, 15.23], [-9.46, 9.27, 16.07], [-7.77, 10.95, 16.01], [-12.96, 6.95, 16.1], [-7.54, 8.82, 17.55], [-9.68, 12.62, 17.5], [-11.22, 6.2, 17.58], [-8.16, 10.95, 18.38], [-6.0, 11.97, 7.51], [-5.99, 8.66, 8.1], [-4.28, 10.34, 8.26], [-9.42, 6.34, 8.43], [-4.28, 8.0, 9.71], [-6.0, 11.85, 9.85], [-7.71, 5.66, 9.85], [-4.28, 10.31, 10.55], [-5.99, 8.22, 11.37], [-9.42, 5.03, 12.06], [-7.7, 6.68, 12.14], [-6.0, 10.56, 12.2], [-7.69, 4.41, 13.68], [-5.97, 8.25, 13.68], [-4.27, 9.95, 13.81], [-7.7, 6.73, 14.5], [-9.4, 4.61, 15.31], [-6.02, 9.29, 15.83], [-4.3, 10.89, 16.24], [-9.45, 6.95, 16.13], [-3.57, 8.65, 17.94], [-9.55, 4.56, 17.61], [-7.66, 6.42, 17.56], [-5.47, 10.07, 18.28], [-6.0, 4.12, 7.51], [-2.57, 8.66, 8.1], [-4.28, 2.49, 8.26], [-6.0, 6.34, 8.43], [-0.86, 8.0, 9.71], [-6.0, 4.0, 9.85], [-4.28, 5.66, 9.85], [-4.28, 2.46, 10.55], [-2.57, 8.22, 11.37], [-5.99, 5.03, 12.06], [-4.28, 6.68, 12.14], [-2.57, 10.56, 12.2], [-4.27, 4.39, 13.67], [-2.55, 8.27, 13.67], [-4.27, 2.09, 13.82], [-4.22, 6.71, 14.49], [-5.98, 4.65, 15.34], [-2.63, 9.25, 15.86], [-4.29, 3.08, 16.1], [-5.91, 7.0, 16.09], [-0.94, 8.63, 17.37], [-5.66, 4.95, 17.6], [-3.75, 6.3, 18.24], [-5.52, 2.67, 18.26], [0.85, 4.12, 7.51], [-16.27, 8.66, 8.1], [-14.56, 10.34, 8.26], [0.86, 6.34, 8.43], [-14.56, 8.0, 9.71], [0.86, 4.0, 9.85], [-14.56, 13.51, 9.85], [-14.56, 10.31, 10.55], [-16.27, 8.22, 11.37], [0.86, 5.03, 12.06], [2.57, 6.68, 12.14], [0.86, 2.71, 12.2], [-14.58, 12.25, 13.65], [-16.28, 8.3, 13.66], [-14.54, 9.95, 13.8], [2.54, 6.74, 14.44], [0.86, 4.67, 15.33], [-16.23, 9.37, 15.87], [-14.53, 10.98, 16.06], [0.9, 6.99, 16.12], [-14.65, 8.76, 17.52], [1.16, 4.86, 17.63], [2.77, 6.54, 17.9], [-14.56, 10.99, 18.54], [-2.57, 4.12, 7.51], [0.86, 8.66, 8.1], [-0.85, 2.49, 8.26], [-2.57, 6.34, 8.43], [2.57, 8.0, 9.71], [-2.57, 4.0, 9.85], [-0.86, 5.66, 9.85], [-0.86, 2.46, 10.55], [0.86, 8.22, 11.37], [-2.57, 5.03, 12.06], [-0.85, 6.68, 12.14], [-2.57, 2.71, 12.2], [-0.86, 4.41, 13.67], [0.84, 8.27, 13.68], [-0.87, 2.08, 13.77], [-0.85, 6.72, 14.5], [-2.59, 4.66, 15.37], [-2.58, 1.43, 15.96], [-0.89, 3.1, 15.97], [-2.53, 6.92, 16.18], [-0.72, 0.91, 17.4], [-2.17, 4.68, 17.66], [-0.61, 6.46, 17.97], [-0.32, 3.12, 18.25], [-14.66, 12.59, 30.97], [-13.47, 15.4, 29.38], [-0.04, 6.82, 29.54], [-2.76, 4.6, 29.54], [0.09, 3.28, 29.55], [-2.22, 1.9, 28.11], [-14.75, 12.42, 28.0], [-0.94, 4.86, 26.51], [-16.09, 9.33, 26.63], [1.76, 7.13, 26.48], [-1.06, 8.42, 26.49], [-14.79, 12.34, 24.97], [-2.23, 1.87, 24.97], [-13.63, 15.19, 23.29], [-0.04, 6.73, 23.43], [-2.8, 4.47, 23.53], [0.01, 3.07, 23.41], [-2.34, 1.8, 21.83], [-14.94, 12.18, 21.75], [-1.07, 4.83, 20.5], [-16.23, 8.88, 20.05], [1.47, 6.98, 20.2], [-1.32, 8.35, 20.05], [-2.7, 2.22, 18.7], [-3.25, 7.35, 30.97], [-2.05, 10.16, 29.38], [-5.75, 9.43, 29.54], [-8.47, 7.22, 29.54], [-5.62, 5.9, 29.55], [-7.93, 4.51, 28.11], [-3.33, 7.18, 28.0], [-6.65, 7.47, 26.51], [-4.67, 4.1, 26.63], [-3.94, 9.74, 26.48], [-6.77, 11.04, 26.49], [-3.37, 7.1, 24.97], [-7.94, 4.49, 24.97], [-2.09, 10.04, 23.51], [-5.79, 9.42, 23.46], [-8.45, 7.19, 23.32], [-5.62, 5.86, 23.5], [-7.84, 4.59, 22.02], [-3.29, 7.15, 21.99], [-6.01, 7.47, 19.83], [-4.55, 4.28, 20.55], [-3.82, 9.79, 20.57], [-6.66, 11.29, 20.55], [-7.56, 4.46, 19.19], [-8.96, 9.97, 30.97], [-7.76, 12.78, 29.38], [-11.46, 12.05, 29.54], [-14.18, 9.83, 29.54], [-11.33, 8.52, 29.55], [-13.64, 7.13, 28.11], [-9.04, 9.8, 28.0], [-12.36, 10.09, 26.51], [-10.38, 6.72, 26.63], [-9.65, 12.36, 26.48], [-12.48, 13.65, 26.49], [-9.08, 9.72, 24.97], [-13.64, 7.1, 24.97], [-7.76, 12.8, 23.49], [-11.51, 12.04, 23.39], [-14.34, 9.64, 23.49], [-11.32, 8.41, 23.43], [-13.72, 7.01, 21.95], [-8.98, 9.91, 21.99], [-12.52, 10.04, 20.68], [-9.63, 7.42, 19.74], [-9.6, 12.33, 20.3], [-12.6, 13.31, 20.14], [-12.97, 7.41, 19.11]], "largest_force_eV_per_A": 0.06}, "notes_on_the_results": {"warnings": ["The joined cell has rearranged, moving an atom of Ge in NiGe by 1.5 Å, and another search could end elsewhere."]}, "run_times": ["structure search with the learned potential PET-MAD and D3 (216 atoms): 677 s on 16 vCPUs (AMD EPYC).", "r²SCAN+rVV10 relaxation of a slab in our DFT code, 7 runs (72 to 216 atoms): 121 to 1,650 s each on 16 vCPUs (AMD EPYC, Intel Xeon).", "r²SCAN+rVV10 single point of a slab in our DFT code, 3 runs (216 atoms): 287 to 413 s each on 60 vCPUs (AMD EPYC, Intel Xeon).", "r²SCAN+rVV10 single point of a slab in our DFT code, 4 runs (72 to 144 atoms): 62 to 222 s each on 16 vCPUs (AMD EPYC, Intel Xeon)."]}